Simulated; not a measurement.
{"material": "amorphous Ga₀.₈Ta₀.₂O₁.₇ on GaN", "family": "amorphous insulators on GaN and silicon carbide", "design": {"channel": "GaN", "host": "Ga", "guest": "Ta", "share": 0.2, "nitrogen": 0}, "what": "one cell of amorphous Ga₀.₈Ta₀.₂O₁.₇", "formula": "Ga35Ta9O75", "method": "Quenched from the melt with the learned potential PET-MAD, which also gave the vibrations, and relaxed with its cell in r²SCAN (our DFT code). The gap with vibrations is from one snapshot, so its difference from the gap at rest is noisy. A gap is at Γ. It passes over one filled level for every 20 anions, and up to as many empty ones that are spread over fewer than ten atoms. The optical permittivity is from r²SCAN in VASP.", "check_against_measurements": {"summary": "Barriers for holes were compared with 18 photoemission values from three groups, mostly of simple oxides on GaN. A change of insulator within one group's values was 0.63 eV off, against 1.03 eV for predicting no change, but among the metal oxides alone it was hardly better than predicting no change. Barriers for electrons failed the same check (1.6 eV off, no better than no change), and oxynitrides, the interface's own dipole and the other properties are unchecked.", "properties": {"barrier for holes": {"bar": "missed, with an error in a change of 0.63 eV, where 0.5 was allowed and predicting no change gives 1.03", "least_change_taken_as_resolved": "0.65 eV"}}, "failed": {"barrier for electrons": "an error in a change of 1.63 eV, against a bar of 0.50 and 1.60 for predicting no change"}}, "known_limit": "Against 12 measured cases on GaN and SiC, ten of this method's conduction edges were within about 0.8 eV, as often high as low. MgO's was about 3 eV too low, and that of an oxide of Al and Ti 1.5 eV too high. So a change in the barrier for electrons between insulators was no better than predicting none.", "caveats": ["By our own rule, a cell is partly crystallised if its cations' strongest Bragg peak is over half a perfect crystal's. Glassy ones have 0.15 to 0.4 of it, and some lie between.", "The hybrid's gaps of these glasses can miss those of real films by about 2 eV either way. Silica's is 9.9 eV against a measured 8.9 (Afanas'ev and Stesmans, 2000), and MgO's barriers on GaN are 2.3 eV for holes and 0.1 for electrons, against a measured 1.2 and 2.8 (Supardan and colleagues, 2019)."], "quench_ps": 15.3, "partly_crystallised": false, "density_g_cm3": 5.515, "optical_permittivity_zz": 3.4, "gap_ev": {"r2scan": 3.467, "hse06": 4.619, "dielectric_dependent_pbe0": 5.817, "dielectric_dependent_pbe0_with_vibrations": 5.526}, "cations": {"Ga": {"anions_around": 4.343, "median_bond_angstrom": 1.877}, "Ta": {"anions_around": 5.667, "median_bond_angstrom": 1.954}}, "largest_force_left_ev_angstrom": 0.034, "structure_from_learned_potential": {"lattice_angstrom": [[11.644, 0.0, 0.0], [0.0, 11.644, 0.0], [0.0, 0.0, 11.644]], "sites_fractional": [["Ga", 0.1334, 0.4549, 0.6571], ["O", 0.4577, 0.4887, 0.6715], ["Ga", 0.6445, 0.1964, 0.685], ["O", 0.6782, 0.3531, 0.6427], ["O", 0.6694, 0.8239, 0.7889], ["O", 0.2304, 0.7273, 0.9665], ["O", 0.4812, 0.2132, 0.2407], ["Ga", 0.5406, 0.2814, 0.944], ["O", 0.6407, 0.1971, 0.0337], ["Ga", 0.7642, 0.7161, 0.1142], ["O", 0.3397, 0.7216, 0.7325], ["O", 0.2628, 0.1821, 0.8541], ["O", 0.0644, 0.7272, 0.1317], ["O", 0.5104, 0.8483, 0.5872], ["Ta", 0.532, 0.6401, 0.2808], ["O", 0.6504, 0.9586, 0.3932], ["O", 0.7445, 0.7208, 0.9587], ["O", 0.4281, 0.007, 0.4092], ["O", 0.7513, 0.1581, 0.8076], ["O", 0.5468, 0.5412, 0.4241], ["O", 0.8126, 0.4835, 0.4692], ["O", 0.5406, 0.6193, 0.8164], ["O", 0.3857, 0.0307, 0.697], ["O", 0.4012, 0.0972, 0.0275], ["O", 0.5894, 0.4066, 0.8709], ["Ga", 0.3794, 0.5686, 0.7958], ["Ta", 0.9993, 0.638, 0.2416], ["O", 0.8728, 0.9969, 0.4445], ["Ga", 0.2029, 0.9469, 0.1753], ["Ga", 0.3501, 0.732, 0.068], ["Ta", 0.2562, 0.0283, 0.421], ["O", 0.0416, 0.4895, 0.1991], ["Ga", 0.7706, 0.3376, 0.4948], ["O", 0.1143, 0.3106, 0.5748], ["O", 0.6836, 0.7073, 0.3753], ["O", 0.5185, 0.1963, 0.8085], ["Ga", 0.6832, 0.0799, 0.928], ["Ga", 0.0405, 0.7612, 0.6752], ["O", 0.2396, 0.4716, 0.5318], ["O", 0.8981, 0.246, 0.4368], ["O", 0.2756, 0.0694, 0.2558], ["Ga", 0.6991, 0.5847, 0.4739], ["Ga", 0.2636, 0.8154, 0.835], ["O", 0.1102, 0.8172, 0.8044], ["Ga", 0.6651, 0.1188, 0.4395], ["O", 0.9634, 0.2581, 0.193], ["O", 0.4231, 0.3213, 0.039], ["O", 0.0332, 0.8544, 0.5498], ["Ga", 0.6478, 0.7837, 0.6401], ["O", 0.1583, 0.3097, 0.3275], ["Ga", 0.3469, 0.1771, 0.1504], ["O", 0.3431, 0.657, 0.493], ["O", 0.8474, 0.6159, 0.1965], ["O", 0.9021, 0.7145, 0.7404], ["Ga", 0.4124, 0.5053, 0.5212], ["Ga", 0.5146, 0.3416, 0.3363], ["Ga", 0.0176, 0.1929, 0.5353], ["Ga", 0.8266, 0.8189, 0.8422], ["Ga", 0.1148, 0.4777, 0.8931], ["Ga", 0.4666, 0.0043, 0.567], ["O", 0.0997, 0.6493, 0.3694], ["O", 0.8144, 0.0389, 0.006], ["Ga", 0.8429, 0.9984, 0.6071], ["Ga", 0.1874, 0.6187, 0.487], ["Ga", 0.9188, 0.5686, 0.8002], ["O", 0.643, 0.2867, 0.4122], ["O", 0.0884, 0.0718, 0.449], ["O", 0.7534, 0.1313, 0.5751], ["O", 0.7678, 0.8519, 0.5654], ["O", 0.4717, 0.7804, 0.3214], ["O", 0.2861, 0.166, 0.4896], ["O", 0.0203, 0.6027, 0.9236], ["O", 0.553, 0.9961, 0.9099], ["O", 0.3896, 0.6287, 0.1804], ["O", 0.2564, 0.4308, 0.1599], ["O", 0.3772, 0.5513, 0.9617], ["O", 0.2345, 0.4873, 0.7873], ["O", 0.7308, 0.1376, 0.2801], ["O", 0.862, 0.956, 0.7641], ["Ga", 0.5195, 0.9265, 0.3096], ["O", 0.5552, 0.9862, 0.1678], ["Ta", 0.3916, 0.4694, 0.1005], ["Ta", 0.1014, 0.3376, 0.1818], ["Ta", 0.92, 0.9559, 0.0914], ["O", 0.8123, 0.8588, 0.1603], ["O", 0.9631, 0.1102, 0.6554], ["Ta", 0.6303, 0.4901, 0.743], ["Ta", 0.3898, 0.0849, 0.8444], ["O", 0.0128, 0.4453, 0.7627], ["O", 0.3939, 0.3725, 0.4314], ["O", 0.1567, 0.9017, 0.3253], ["O", 0.9351, 0.8397, 0.9632], ["O", 0.916, 0.7912, 0.3477], ["O", 0.1021, 0.3621, 0.9932], ["O", 0.4842, 0.7869, 0.998], ["O", 0.1963, 0.2101, 0.1047], ["O", 0.6205, 0.6676, 0.1559], ["Ga", 0.0694, 0.7524, 0.9681], ["Ga", 0.1412, 0.2092, 0.9501], ["O", 0.5121, 0.4595, 0.2226], ["O", 0.6569, 0.6257, 0.6205], ["Ta", 0.0095, 0.9146, 0.4046], ["O", 0.7739, 0.5199, 0.8006], ["Ga", 0.5966, 0.737, 0.9025], ["O", 0.0894, 0.9477, 0.0724], ["Ga", 0.2401, 0.3176, 0.463], ["Ga", 0.8884, 0.1636, 0.2941], ["Ga", 0.7659, 0.8449, 0.403], ["Ga", 0.9121, 0.1054, 0.8073], ["O", 0.5492, 0.1345, 0.5627], ["O", 0.1033, 0.6243, 0.6211], ["O", 0.3378, 0.8763, 0.1358], ["O", 0.2782, 0.9062, 0.5338], ["Ga", 0.4599, 0.9447, 0.0383], ["O", 0.3312, 0.9384, 0.8977], ["O", 0.9544, 0.0234, 0.2436], ["Ga", 0.6111, 0.1376, 0.1772], ["Ga", 0.3654, 0.783, 0.5848], ["O", 0.0103, 0.1348, 0.92]]}, "structure_after_r2scan": {"lattice_angstrom": [[11.606, -0.114, -0.172], [-0.114, 11.822, -0.082], [-0.172, -0.082, 11.565]], "sites_fractional": [["Ga", 0.1172, 0.4518, 0.6438], ["O", 0.4356, 0.4943, 0.6724], ["Ga", 0.6773, 0.2063, 0.6766], ["O", 0.6203, 0.3488, 0.6805], ["O", 0.6647, 0.8187, 0.7825], ["O", 0.231, 0.7353, 0.9574], ["O", 0.4899, 0.2236, 0.2542], ["Ga", 0.5421, 0.2945, 0.9692], ["O", 0.6477, 0.2054, 0.0534], ["Ga", 0.7604, 0.724, 0.1153], ["O", 0.325, 0.7221, 0.7236], ["O", 0.2729, 0.1811, 0.8476], ["O", 0.0733, 0.7174, 0.1157], ["O", 0.5121, 0.8312, 0.5862], ["Ta", 0.5273, 0.6467, 0.2846], ["O", 0.6699, 0.9384, 0.3855], ["O", 0.7363, 0.7257, 0.9594], ["O", 0.4449, 0.0116, 0.4281], ["O", 0.761, 0.1618, 0.8086], ["O", 0.5191, 0.5585, 0.429], ["O", 0.832, 0.4869, 0.5116], ["O", 0.5215, 0.6267, 0.8205], ["O", 0.4199, 0.0541, 0.6897], ["O", 0.4012, 0.0936, 0.0325], ["O", 0.5642, 0.4299, 0.9066], ["Ga", 0.3601, 0.574, 0.7908], ["Ta", 0.0056, 0.6165, 0.2113], ["O", 0.8723, 0.0165, 0.4673], ["Ga", 0.2113, 0.9535, 0.185], ["Ga", 0.3457, 0.7425, 0.0675], ["Ta", 0.2668, 0.034, 0.4339], ["O", 0.0277, 0.4697, 0.164], ["Ga", 0.8036, 0.3442, 0.4621], ["O", 0.1149, 0.3031, 0.5758], ["O", 0.6844, 0.676, 0.3813], ["O", 0.5344, 0.1942, 0.8471], ["Ga", 0.6764, 0.0991, 0.9296], ["Ga", 0.0254, 0.7504, 0.6646], ["O", 0.2226, 0.4711, 0.517], ["O", 0.9314, 0.2546, 0.4133], ["O", 0.2871, 0.0737, 0.2675], ["Ga", 0.6877, 0.544, 0.4772], ["Ga", 0.2558, 0.8189, 0.8245], ["O", 0.1003, 0.8051, 0.7965], ["Ga", 0.7265, 0.082, 0.4546], ["O", 0.9655, 0.2435, 0.1641], ["O", 0.4153, 0.3197, 0.0587], ["O", 0.0123, 0.869, 0.5611], ["Ga", 0.6484, 0.7592, 0.6372], ["O", 0.1569, 0.3039, 0.3173], ["Ga", 0.3574, 0.1828, 0.1533], ["O", 0.323, 0.6599, 0.4858], ["O", 0.8485, 0.6231, 0.1908], ["O", 0.8911, 0.7051, 0.7398], ["Ga", 0.3952, 0.51, 0.519], ["Ga", 0.5154, 0.3643, 0.3346], ["Ga", 0.0144, 0.1851, 0.5398], ["Ga", 0.8198, 0.8098, 0.8432], ["Ga", 0.1023, 0.4658, 0.8807], ["Ga", 0.5028, 0.9891, 0.5793], ["O", 0.0815, 0.6364, 0.3533], ["O", 0.8157, 0.0427, 0.9979], ["Ga", 0.8849, 0.9524, 0.6173], ["Ga", 0.1709, 0.6151, 0.4759], ["Ga", 0.9015, 0.5563, 0.7878], ["O", 0.6625, 0.3922, 0.3926], ["O", 0.097, 0.0708, 0.4612], ["O", 0.7623, 0.2198, 0.5433], ["O", 0.7723, 0.8301, 0.5678], ["O", 0.4696, 0.7855, 0.3283], ["O", 0.2947, 0.1733, 0.4965], ["O", 0.0121, 0.5904, 0.9143], ["O", 0.5592, 0.9929, 0.9191], ["O", 0.3832, 0.635, 0.1725], ["O", 0.2476, 0.4369, 0.159], ["O", 0.3512, 0.5432, 0.9532], ["O", 0.2157, 0.4902, 0.7736], ["O", 0.7369, 0.1528, 0.3023], ["O", 0.8641, 0.9459, 0.7727], ["Ga", 0.5236, 0.929, 0.3196], ["O", 0.5569, 0.9969, 0.1819], ["Ta", 0.3805, 0.4766, 0.0949], ["Ta", 0.1061, 0.3259, 0.1668], ["Ta", 0.925, 0.9567, 0.0768], ["O", 0.8224, 0.8639, 0.1519], ["O", 0.9539, 0.1061, 0.6594], ["Ta", 0.6065, 0.4873, 0.7603], ["Ta", 0.4004, 0.0868, 0.8444], ["O", 0.9958, 0.4379, 0.748], ["O", 0.3897, 0.3745, 0.4287], ["O", 0.1543, 0.9068, 0.3321], ["O", 0.9405, 0.8371, 0.9602], ["O", 0.909, 0.8081, 0.3546], ["O", 0.1074, 0.3478, 0.9768], ["O", 0.4797, 0.796, 0.9992], ["O", 0.2038, 0.2049, 0.1012], ["O", 0.6179, 0.6904, 0.1651], ["Ga", 0.0675, 0.7378, 0.9521], ["Ga", 0.1514, 0.1979, 0.9416], ["O", 0.5065, 0.4758, 0.2177], ["O", 0.6477, 0.6039, 0.6241], ["Ta", 0.0033, 0.9328, 0.3913], ["O", 0.7579, 0.5116, 0.8129], ["Ga", 0.5865, 0.7463, 0.8997], ["O", 0.0904, 0.9601, 0.0891], ["Ga", 0.2363, 0.3154, 0.4589], ["Ga", 0.8977, 0.1708, 0.2802], ["Ga", 0.7608, 0.8113, 0.4086], ["Ga", 0.9095, 0.0972, 0.8133], ["O", 0.6396, 0.0655, 0.5936], ["O", 0.0827, 0.6193, 0.6045], ["O", 0.3397, 0.8834, 0.138], ["O", 0.281, 0.9109, 0.5409], ["Ga", 0.4685, 0.9506, 0.0468], ["O", 0.3303, 0.9431, 0.875], ["O", 0.9501, 0.0231, 0.2555], ["Ga", 0.6149, 0.1456, 0.1952], ["Ga", 0.3598, 0.7819, 0.5786], ["O", 0.0229, 0.1125, 0.92]]}, "run_times": ["r²SCAN and HSE06 on the channel's crystal in our DFT code (4 atoms): 11 s on 16 vCPUs (Intel Xeon).", "melt, quench and vibrations of the glass with PET-MAD, 6 runs (119 atoms): 1,304 to 4,100 s each on 4 vCPUs (AMD EPYC, Intel Xeon).", "r²SCAN relaxation of the glass in our DFT code, 6 runs (119 atoms): 457 to 924 s each on 16 vCPUs (AMD EPYC, Intel Xeon).", "levels of the glass in our DFT code, once with HSE06 and twice with dielectric-dependent PBE0, 6 runs (119 atoms): 410 to 1,255 s each on 16 vCPUs (AMD EPYC, Intel Xeon).", "melt and quench of the insulator on the channel with PET-MAD, 10 runs (296 atoms): 1,293 to 9,352 s each on 16 vCPUs (AMD EPYC).", "r²SCAN relaxation of the stack in our DFT code, 10 runs (386 atoms): 459 to 924 s each on 16 vCPUs (Intel Xeon)."]}